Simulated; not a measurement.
{"formula": "Ca2EuSbO6", "space_group": "Pc", "property": "magnetic ground state among collinear orders", "method": {"name": "r²SCAN", "program": "dft", "known_error": "On compounds whose moments are Eu's in our tests, it told rightly whether a magnet has a net moment or is an antiferromagnet in 40 of 65, gave a net moment to 25 of the 51 antiferromagnets, and gave moments to all 6 that have no magnetic order. Its competing phases and elements may have used any of our builds. Put on one zero, their energies agreed within 0.13 meV per atom in nine of ten, but about one magnetic run in fifty ended in another state."}, "notes": ["The moments are spins alone, and a site's is that within a sphere whose radius is about 0.4 of its atom's shortest bond.", "A label such as O1 counts that element's sites, in the structure's order.", "The values with spin–orbit coupling rest on a further run, with no atom moved and the spins started along c. All the others leave it out.", "r²SCAN puts Eu's filled 4f levels too high, which narrows the gap of a compound of divalent Eu or closes it, and its volume can be 5% too small. It also binds trivalent Eu too weakly, by about 0.6 eV for each Eu atom beyond its usual error, in our test against measurement.", "Beside the open 4f shell of trivalent Ce, Eu or Yb, the gap in r²SCAN usually opens at the 4f levels, and was 4 to 8 times too narrow in our tests on five oxides."], "caution": "Some of these results are doubtful; see the notes after them.", "values": {"magnetic_order": "ferromagnetic", "kind_of_order_is_decided_in_this_method": false, "net_moment_μB_per_formula_unit": 6.0, "magnetisation_T": 0.53, "site_moments_μB": {"Eu": 5.97, "O1": -0.04, "O4": -0.03}, "with_spin_orbit": {"sizes_of_spin_moments_μB": {"Eu": 5.93}, "net_spin_moment_μB_per_formula_unit": 5.98}, "without_it_on_the_same_k_points": {"sizes_of_spin_moments_μB": {"Eu": 5.97}, "net_spin_moment_μB_per_formula_unit": 6.0}, "list_of_orders": [{"order": "parallel spins", "energy_meV_per_magnetic_atom": 0}, {"order": "spins opposed in none of the Eu–Eu pairs at 5.38 Å, none at 5.60 Å and all at 5.86 Å", "energy_meV_per_magnetic_atom": 0.6}, {"order": "spins opposed in half of the Eu–Eu pairs at 5.38 Å, none at 5.60 Å and none at 5.86 Å", "energy_meV_per_magnetic_atom": 1.1}, {"order": "spins opposed in all of the Eu–Eu pairs at 5.38 Å, all at 5.60 Å and none at 5.86 Å", "energy_meV_per_magnetic_atom": 1.2}]}, "structure": {"cell": {"a": 5.596, "b": 5.86, "c": 9.809, "beta": 124.36}, "sites": [["Ca", "2a", 0, 0.1974, 0], ["Ca", "2a", 0.2295, 0.2459, 0.7466], ["Eu", "2a", 0.4521, 0.3119, 0.4882], ["Sb", "2a", 0.7308, 0.2452, 0.2488], ["O", "2a", 0.0796, 0.0691, 0.3082], ["O", "2a", 0.3927, 0.4275, 0.199], ["O", "2a", 0.4948, 0.0403, 0.6754], ["O", "2a", 0.6222, 0.3112, 0.0212], ["O", "2a", 0.8315, 0.1875, 0.4767], ["O", "2a", 0.9878, 0.4786, 0.8253]], "relaxed_in": "r²SCAN", "starting_structure": "a guess, made by putting other elements into another crystal's structure, and relaxing or resizing it with learned potentials"}, "ground_state": {"method": "r²SCAN", "program": "dft", "energy_above_hull_meV_per_atom": 2}, "notes_on_the_results": {"notes": ["By their coarse meshes of k-points, the list's energies can be several meV off.", "Its Eu has a moment of about 6 μB, which marks it as trivalent, or nearly so. The real trivalent ion has no moment in its ground state, since its orbital moment, which is left out here, cancels its spin. r²SCAN also puts its one empty majority-spin 4f level at or just above the Fermi level, which closes any real gap or makes it far too narrow.", "The magnetic order is undecided, since the lowest states are too close to rank with confidence. One of them has opposed spins and no net moment, and the values are for another. The pairs that O bridges at over 140° are Eu–O–Eu at 5.38 Å (157°).", "This is the lowest state found from 12 collinear starts. The list's distances and energies, per Eu, are from rougher runs with fewer k-points, on the structure relaxed from parallel spins. With the full k-points, and relaxed only where that promised a gain, the best other state lies 0.6 meV per Eu higher. The gap depends on the order: in r²SCAN and on the same k-points, another state, with opposed spins and no net moment, has a gap that is 0.08 eV wider. The list leaves out further states, from +1.3 up."]}}